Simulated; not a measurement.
{"formula": "Mn12P5", "space_group": "I4/m", "property": "electric field gradients and quadrupole couplings", "method": {"name": "r²SCAN", "program": "dft", "known_error": "In our tests on 74 crystals, none a known magnet or with a U, 83 quadrupole couplings lay typically 10% from the measured ones, but small ones can be far off, and in four salts with nearly degenerate d orbitals Fe's Mössbauer splittings were mostly 1.6 to 3 times too large."}, "notes": ["The gradients are for atoms at rest. Vzz is the tensor's principal value of largest size. A coupling is the size of eQVzz/h, for the isotope's tabulated quadrupole moment Q (Stone, IAEA, INDC(NDS)-0833, 2021). A site's number counts its element's sites in the structure's order.", "The gradients are those of the magnetic state, whose order, uneven filling of the orbitals or slight distortion can give a site a gradient or an asymmetry that the structure's symmetry forbids. Where it makes a site's atoms differ, the largest is given. An NQR line leaves out the hyperfine field of that order, which would split it.", "The remaining notes are on the crystal's structure and ground state.", "r²SCAN can give a metal moments that are too large, or that the real one lacks, and can choose the wrong order.", "r²SCAN's large moments on Mn made several metals' volumes over 5% too large in our tests."], "caution": "Some of these results are doubtful; see the notes after them.", "values": {"sites": {"Mn1": {"Vzz_1e21_V_per_m2": 3.8, "asymmetry": 0.79, "Vzz_axis": "along c", "isotope": "55Mn", "quadrupole_coupling_size_MHz": 30.3, "highest_NQR_line_MHz": 8.3}, "Mn2": {"Vzz_1e21_V_per_m2": -2.2, "asymmetry": 0.76, "Vzz_axis": "at 23° to its shortest bond (to P)", "isotope": "55Mn", "quadrupole_coupling_size_MHz": 17.6, "highest_NQR_line_MHz": 4.83}, "P1": {"Vzz_1e21_V_per_m2": -0.74, "asymmetry": 0.0}, "P2": {"Vzz_1e21_V_per_m2": -3.59, "asymmetry": 0.12}}}, "structure": {"cell": {"a": 8.997, "c": 5.168}, "sites": [["Mn", "8h", 0.0636, 0.3601, 0], ["Mn", "16i", 0.1166, 0.8172, 0.2462], ["P", "2a", 0, 0, 0], ["P", "8h", 0.198, 0.5871, 0]], "relaxed_in": "r²SCAN", "starting_structure": "a guess, made by putting other elements into another crystal's structure, and relaxing or resizing it with learned potentials"}, "ground_state": {"method": "r²SCAN", "program": "dft", "energy_above_hull_meV_per_atom": 56, "magnetic_order": "ferrimagnetic"}, "notes_on_the_results": {"notes": ["By Löwdin's projections, Mn1's d orbitals hold 5.73 electrons, and dxy + dx²−y² − (dxz + dyz)/2 − dz² is +0.01, with z along the axis of Vzz; Mn2's d orbitals hold 5.98 electrons, and dxy + dx²−y² − (dxz + dyz)/2 − dz² is 0.00, with z along the axis of Vzz. These counts move charge from anions to cations, so they compare only between sites with like neighbours, and to about 0.03 electron. A positive imbalance makes Vzz more positive, but uneven p orbitals, which aren't counted, often outweigh it.", "At P1 and P2, a coarser mesh of k-points may change the gradient by up to a quarter, or by 0.04 × 10²¹ V/m² where it is small."]}, "run_times": {"this_property": ["r²SCAN single point with electric field gradients, 2 runs (17 atoms, spin-polarised): 22 s (500 k-points) and 37 s (864 k-points) on 16 vCPUs (AMD EPYC).", "r²SCAN single point (17 atoms, 500 k-points, spin-polarised): 39 s on 16 vCPUs (AMD EPYC).", "Together these used 26 vCPU-minutes."]}}